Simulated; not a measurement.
{"formula": "K3Sn(HF2)F6", "space_group": "C2/c", "property": "Mössbauer parameters", "of": {"nucleus": "119Sn"}, "method": {"name": "r²SCAN", "program": "dft", "known_error": "In our tests its isomer shifts missed 27 measured ones by 0.12 mm/s on average, and its splittings were typically a quarter off, and too large for tin(II)."}, "notes": ["The parameters are for atoms at rest. Velocities are for the γ ray of 23.87 keV. The splitting has the sign of eQVzz, for the excited level's tabulated quadrupole moment Q of −132 mb (Stone, IAEA, INDC(NDS)-0833, 2021).", "The isomer shift is against CaSnO₃ or SnO₂, from the density at the nucleus by a straight line that is fitted to the measured shifts of 27 sites. How well it ranks similar crystals hasn't been tested.", "Spin–orbit coupling is left out, which can move the gradients at and beside Sn. In our tests it moved some heavy elements' by next to nothing, and Bi's in Bi₂Se₃ by over half.", "The remaining notes are on the crystal's structure and ground state.", "The gap of a halide in r²SCAN is typically 25 to 35% too narrow, by our tests."], "structure": {"cell": {"a": 8.911, "b": 13.764, "c": 6.835, "beta": 86.55}, "sites": [["K", "4e", 0, 0.1502, 0.25], ["K", "8f", 0.2196, 0.3988, 0.2865], ["Sn", "4e", 0, 0.6798, 0.25], ["H", "4a", 0, 0, 0], ["F", "4e", 0, 0.5369, 0.25], ["F", "4e", 0, 0.8231, 0.25], ["F", "8f", 0.0365, 0.3179, 0.0335], ["F", "8f", 0.1249, 0.0149, 0.0046], ["F", "8f", 0.2181, 0.3168, 0.6794]], "relaxed_in": "r²SCAN", "starting_structure": "a measured one from the Crystallography Open Database"}, "values": {"sites": {"Sn": {"isomer_shift_mm_per_s": -0.26, "quadrupole_splitting_mm_per_s": -0.18, "Vzz_1e21_V_per_m2": 2.09, "asymmetry": 0.54, "Vzz_axis": "at 90° to its shortest bond (to F)"}}}, "ground_state": {"method": "r²SCAN", "program": "dft", "energy_above_hull_meV_per_atom": 0, "magnetic_order": "none"}, "notes_on_the_results": {"notes": ["By Löwdin's projections, Sn's valence shell holds 0.71 s and 1.23 p electrons, of which the p orbital along the axis of Vzz holds 0.41 electrons, and the two across it 0.41 each on average. These counts move charge from anions to cations, so they compare only between sites with like neighbours, and to about 0.03 electron. In our tests an imbalance of under 0.2 electron followed the gradient poorly. In a few test crystals an s electron was worth about +3.6 mm/s of shift, and a p electron −0.4."]}, "run_times": {"this_property": ["r²SCAN single point with electric field gradients (26 atoms, 96 k-points): 11 s on 16 vCPUs (AMD EPYC).", "r²SCAN single point (26 atoms, 96 k-points): 19 s on 16 vCPUs (AMD EPYC).", "Together these used 8.0 vCPU-minutes."]}}